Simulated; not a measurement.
{"formula": "Na4Pt3RhO8", "space_group": "C2/m", "property": "relaxed structure and formation energy", "method": {"name": "r²SCAN", "program": "dft", "known_error": "On oxides and halides in our tests, it missed measured formation enthalpies by 0.07 eV per atom and volumes by 1% on average. Its competing phases and elements may have used any of our builds. Put on one zero, their energies agreed within 0.13 meV per atom in nine of ten, but about one magnetic run in fifty ended in another state."}, "notes": ["A learned potential took the relaxation's first steps, and DFT finished it. No distortion of lower symmetry was looked for, except any that an order of spins or orbitals brings, so the crystal may be unstable against one.", "The values with spin–orbit coupling rest on a further run, with no atom moved and the spins started along c. All the others leave it out.", "The hull is built from a list of measured and predicted phases of these elements, in the same method. Most of those were relaxed by a learned potential and then loosely by DFT, which in a few left the potential's cell as it was.", "In our tests the cohesive energies of 22 transition metals missed by 0.4 eV per atom on average, and a compound carries its elements' errors in proportion.", "A label such as Na1 counts that element's sites, in the structure's order.", "The formation energy is relative to bcc Na, fcc Pt, fcc Rh and O₂ molecules.", "Our list of phases has no other structure of this formula, so none was compared.", "The magnetic orders were compared without spin–orbit coupling, which is strong on Rh, and can change which is lowest.", "r²SCAN can choose the wrong magnetic order, or give one to a crystal that really has none."], "caution": "Some of these results are doubtful; see the notes after them.", "values": {"formation_energy_eV_per_atom": -1.133, "energy_above_hull_meV_per_atom": 78, "cohesive_energy_eV_per_atom": 4.23, "band_gap_eV": 0.1, "density_g_per_cm3": 7.77, "volume_Å3_per_atom": 12.13, "magnetic_order": "antiferromagnetic", "kind_of_order_is_decided_in_this_method": true, "net_moment_μB_per_formula_unit": 0.0, "formation_energy_with_spin_orbit_eV_per_atom": -1.137, "band_gap_with_spin_orbit_eV": 0.09, "dimensions_of_bonding": 3, "is_polar": false, "nearest_neighbours_Å": {"Pt–O": 2.02, "Rh–O": 2.02, "Na–O": 2.25}, "neighbours": {"Na1 and Na2": "4 O at 2.33 to 2.34 Å [NaO₄ square, angles 81 to 99°; 2 more O at 3.04 to 3.12 Å]", "Na3": "6 O (2 at 2.25, 2 at 2.47 and 2 at 2.53 Å)", "Pt1": "6 O (4 at 2.02 and 2 at 2.06 Å) [PtO₆ octahedron, angles 82 to 98°]", "Pt2": "4 O (2 at 2.02 and 2 at 2.04 Å) [PtO₄ square, angles 83 to 97°]", "Rh": "6 O (4 at 2.02 and 2 at 2.03 Å) [RhO₆ octahedron, angles 82 to 98°]", "O1": "3 Pt (2 at 2.04 and 1 at 2.06 Å) and 2 Na at 2.47 Å", "O2": "2 Pt at 2.02 Å, 1 Rh at 2.03 Å and 2 Na at 2.53 Å", "O3": "1 Rh at 2.02 Å, 1 Pt at 2.02 Å and 3 Na (1 at 2.25, 1 at 2.33 and 1 at 2.34 Å)"}, "shortest_distances_of_other_pairs_Å": {"Na–Pt": 2.98, "Na–Rh": 2.98, "Na–Na": 3.05, "Pt–Pt": 3.05, "Pt–Rh": 3.05}, "lowest_mixture_of_other_formulas": [{"formula": "Na2PtO3", "space_group": "Fddd", "share_of_atoms": 0.45, "formation_energy_eV_per_atom": -1.335, "structure_is_from": "the Materials Project"}, {"formula": "NaPt3O4", "space_group": "Pm-3n", "share_of_atoms": 0.3, "formation_energy_eV_per_atom": -0.91, "structure_is_from": "the Materials Project"}, {"formula": "NaRhO2", "space_group": "R-3m", "share_of_atoms": 0.25, "formation_energy_eV_per_atom": -1.351, "structure_is_from": "the Materials Project"}], "energy_above_that_mixture_meV_per_atom": 78}, "structure": {"cell": {"a": 11.808, "b": 6.092, "c": 5.96, "beta": 115.17}, "sites": [["Na", "2a", 0, 0, 0], ["Na", "2b", 0, 0.5, 0], ["Na", "4f", 0.25, 0.25, 0.5], ["Pt", "2c", 0, 0, 0.5], ["Pt", "4e", 0.25, 0.25, 0], ["Rh", "2d", 0, 0.5, 0.5], ["O", "4i", 0.1849, 0, 0.7506], ["O", "4i", 0.3197, 0, 0.2433], ["O", "8j", 0.0391, 0.2506, 0.3211]], "relaxed_in": "r²SCAN", "before_relaxation": {"source": "a calculated one from the Alexandria database", "space_group": "C2/m", "cell": {"a": 12.012, "b": 6.191, "c": 6.055, "beta": 115.33}, "sites": [["Na", "2a", 0, 0, 0], ["Na", "2b", 0, 0.5, 0], ["Na", "4f", 0.25, 0.25, 0.5], ["Pt", "2c", 0, 0, 0.5], ["Pt", "4e", 0.25, 0.25, 0], ["Rh", "2d", 0, 0.5, 0.5], ["O", "4i", 0.1853, 0, 0.7538], ["O", "4i", 0.3169, 0, 0.2434], ["O", "8j", 0.039, 0.25, 0.3239]]}}, "notes_on_the_results": {"notes": ["Through its 4 O, Na1 shares edges with 2 Na and 2 Pt, and corners with 4 Na (Na–O–Na 100°) and 4 Rh. Through its 4 O, Na2 shares edges with 2 Na and 2 Rh, and corners with 4 Na (Na–O–Na 101°) and 4 Pt. Through its 6 O, Na3 shares edges with 2 Na, 4 Pt and 2 Rh, and corners with 4 Na (Na–O–Na 100 to 101°) and 4 Pt. Through its 6 O, Pt1 shares edges with 6 Na and 2 Rh, and corners with 4 Na and 4 Pt (Pt–O–Pt 119°). Through its 4 O, Pt2 shares edges with 2 Na and 2 Pt, and corners with 4 Na, 2 Pt (Pt–O–Pt 119°) and 2 Rh. Through its 6 O, Rh shares edges with 6 Na and 2 Pt, and corners with 4 Na and 4 Pt.", "Whether the band gap is direct is left open, since the calculated cell, of 32 atoms, is nearly 4 copies of a smaller one, whose bands it folds together.", "Spin–orbit coupling changes the gap by at most a third, and on average narrows the direct gaps by under a third of the least one, so the bands are taken not to be inverted by it. Its band edges weren't searched for again with spin–orbit coupling, so its gap with that may be too wide.", "Without a U, the gap in r²SCAN of a compound with moments on an open d shell can be several times too narrow."]}, "run_times": {"relaxation_and_ground_state": ["The learned potential PET-MAD, first guess at the structure, which DFT may not use (16 atoms): 22 s on 4 vCPUs (Intel Xeon).", "r²SCAN single point, 2 runs (16 atoms): 16 s (147 k-points, light settings) and 25 s (48 k-points, spin-polarised) on 4 vCPUs (Intel Xeon).", "r²SCAN single point, 15 runs (spin-polarised): from 5 s (16 atoms, 147 k-points, light settings) to 2.1 min (32 atoms, 224 k-points) on 16 vCPUs, summing to 7.6 min.", "r²SCAN relaxation, 2 runs (spin-polarised): 31 s (16 atoms, 216 k-points, 5 steps) and 7.6 min (32 atoms, 224 k-points, 6 steps) on 16 vCPUs (Intel Xeon).", "r²SCAN single point with band energies, 4 runs (32 atoms, spin-polarised): from 39 s (32 k-points, bands at 14 k-points) to 3.7 min (224 k-points, bands at 193 k-points) on 16 vCPUs (Intel Xeon), summing to 7.7 min.", "r²SCAN+SOC single point with band energies (32 atoms, 32 k-points, bands at 14 k-points): 99 s on 16 vCPUs (Intel Xeon).", "Together these used 6.8 vCPU-hours."]}}